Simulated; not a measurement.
{"formula": "K2BaCe3O8", "space_group": "R3m", "property": "band gap", "method": {"name": "HSE06, without phonons or spin–orbit coupling, but for the values that name the coupling", "program": "dft", "known_error": "In our three tests on gaps that end in an empty f level, HSE06 without spin–orbit coupling lay 0 to 1.1 eV above the measured optical gap."}, "notes": ["HSE06's band edges were sought on its k-mesh, at points where the ground state's bands lie at or near their edges, and where its own levels pointed to a narrower gap. So a place that symmetry doesn't fix is usually taken from those bands, and is only rough.", "Coordinates of k are in the reciprocal axes of the conventional cell."], "structure": {"cell": {"a": 7.176, "c": 18.325}, "sites": [["K", "3a", 0, 0, 0], ["K", "3a", 0, 0, 0.3793], ["Ba", "3a", 0, 0, 0.6154], ["Ce", "9b", 0.1677, 0.8323, 0.8321], ["O", "3a", 0, 0, 0.2277], ["O", "3a", 0, 0, 0.7681], ["O", "9b", 0.1443, 0.8557, 0.1085], ["O", "9b", 0.187, 0.813, 0.5601]], "relaxed_in": "r²SCAN", "starting_structure": "a calculated one from the Alexandria database"}, "values": {"band_gap_eV": 4.15, "gap_type": "indirect, but nearly direct", "valence_top_at": "near k = (0.23, 0.38, 1)", "conduction_bottom_at": "zone-boundary point k = (0, 0, 1.5)", "least_direct_gap_eV": 4.17, "least_direct_gap_at": "near k = (0.2, 0.4, 1)", "band_gap_with_spin_orbit_eV": 4.07}, "ground_state": {"method": "r²SCAN", "program": "dft", "energy_above_hull_meV_per_atom": 88, "band_gap_eV": 2.54, "magnetic_order": "none"}, "notes_on_the_results": {"notes": ["The gap with spin–orbit coupling is HSE06's, less the 0.08 eV that the coupling takes from the gap in r²SCAN on this structure."]}, "run_times": {"this_property": ["HSE06 single point with band energies (14 atoms, 50 k-points, bands at 3 k-points): 79 s on 16 vCPUs (Intel Xeon).", "r²SCAN+SOC single point with band energies (14 atoms, 50 k-points, with a search for the band edges over many further k-points): 43 s on 16 vCPUs (Intel Xeon).", "Together these used 33 vCPU-minutes.", "Of these, the runs added for a study of the band edges with spin–orbit coupling (methods run: r²SCAN+SOC) used 11 vCPU-minutes.", "A calculation may also rest on runs that weren't added for it."]}}